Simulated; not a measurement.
{"formula": "TlIn3F10", "space_group": "Pmma", "property": "relaxed structure and formation energy", "method": {"name": "r²SCAN", "program": "our DFT code", "known_error": "On oxides and halides in our tests, it missed measured formation enthalpies by 0.07 eV per atom and volumes by 1% on average. Its competing phases and elements may have used one too. Put on one zero, their energies agreed within 0.13 meV per atom in nine of ten, but about one magnetic run in fifty ended in another state."}, "notes": ["A learned potential took the relaxation's first steps, and DFT finished it. No distortion of lower symmetry was looked for, except any that an order of spins or orbitals brings, so the crystal may be unstable against one.", "The values with spin–orbit coupling rest on a further run, with no atom moved. All the others leave it out. In our tests on six compounds, our DFT code and VASP differed by 0.01 eV per atom on average in the coupling's effect on the formation energy.", "The hull is built from a list of measured and predicted phases of these elements, in the same method. Most of those were relaxed by a learned potential and then loosely by DFT, which in a few left the potential's cell as it was.", "Without spin–orbit coupling, which lowers free atoms of Tl, Pb, Bi and Po, the cohesive energy is too high.", "A label such as In1 counts that element's sites, in the structure's order.", "The formation energy is relative to hcp Tl, tetragonal In and F₂ molecules.", "Our list of phases has no other structure of this formula, so none was compared.", "Without spin–orbit coupling, the gap in r²SCAN of a halide of Tl or Pb is typically about 10% too narrow."], "structure": {"cell": {"a": 7.984, "b": 7.806, "c": 6.648}, "sites": [["Tl", "2e", 0.25, 0, 0.0098], ["In", "2b", 0, 0.5, 0], ["In", "4h", 0, 0.2302, 0.5], ["F", "2d", 0, 0.5, 0.5], ["F", "2f", 0.25, 0.5, 0.9034], ["F", "4i", 0.0425, 0, 0.3242], ["F", "4k", 0.25, 0.2181, 0.5869], ["F", "8l", 0.0608, 0.3017, 0.1948]], "relaxed_in": "r²SCAN", "before_relaxation": {"source": "a calculated one from the Materials Cloud three-dimensional crystals database, as copied in the data set Massive Atomic Diversity", "space_group": "Pmma", "cell": {"a": 8.003, "b": 7.83, "c": 6.646}, "sites": [["Tl", "2e", 0.25, 0, 0.0134], ["In", "2b", 0, 0.5, 0], ["In", "4h", 0, 0.2302, 0.5], ["F", "2d", 0, 0.5, 0.5], ["F", "2f", 0.25, 0.5, 0.903], ["F", "4i", 0.041, 0, 0.3226], ["F", "4k", 0.25, 0.2173, 0.5882], ["F", "8l", 0.0615, 0.3008, 0.1941]]}}, "values": {"formation_energy_eV_per_atom": -2.708, "energy_above_hull_meV_per_atom": 0, "cohesive_energy_eV_per_atom": 4.0, "band_gap_eV": 4.28, "gap_is_direct": true, "least_direct_gap_eV": 4.28, "density_g_per_cm3": 5.92, "volume_Å3_per_atom": 14.8, "magnetic_order": "none", "formation_energy_with_spin_orbit_eV_per_atom": -2.692, "band_gap_with_spin_orbit_eV": 4.27, "least_direct_gap_with_spin_orbit_eV": 4.27, "dimensions_of_bonding": 3, "is_polar": false, "nearest_neighbours_Å": {"In–F": 2.08, "Tl–F": 2.67}, "neighbours": {"Tl": "6 F (2 at 2.67 and 4 at 3.06 Å, the nearest two 77° apart) [4 more F at 3.22 to 3.29 Å]", "In1": "6 F (4 at 2.08 and 2 at 2.10 Å) [InF₆ octahedron, angles 84 to 96°]", "In2": "7 F at 2.08 to 2.17 Å [InF₇ pentagonal bipyramid]", "F1": "2 In at 2.11 Å (180° apart)", "F2 and F4": "2 In at 2.08 to 2.10 Å (144 to 147° apart)", "F3": "2 In at 2.17 Å (112° apart) and 1 Tl at 2.67 Å", "F5": "2 In at 2.08 and 2.16 Å (137° apart) and 1 Tl at 3.06 Å"}, "shortest_distances_of_other_pairs_Å": {"In–In": 3.59, "Tl–Tl": 3.99}, "lowest_mixture_of_other_formulas": [{"formula": "TlIn2F7", "space_group": "Cmmm", "share_of_atoms": 0.714, "formation_energy_eV_per_atom": -2.666, "structure_is_from": "Alexandria"}, {"formula": "InF3", "space_group": "R-3c", "share_of_atoms": 0.286, "formation_energy_eV_per_atom": -2.804, "structure_is_from": "the Materials Project"}], "energy_above_that_mixture_meV_per_atom": -3}, "notes_on_the_results": {"notes": ["Through its 6 F, Tl shares edges with 4 In, and corners with 4 In. Through its 6 F, In1 shares corners with 4 Tl and 6 In (In–F–In 137 to 144°). Through its 7 F, In2 shares edges with 2 Tl and 1 In, and corners with 5 In.", "The relaxed crystal is itself among the listed phases, one built by analogy.", "No moments survive from a start with parallel spins.", "The band gap is direct, at Γ."]}, "run_times": {"relaxation_and_ground_state": ["The learned potential PET-MAD, first guess at the structure, which DFT may not use (28 atoms): 12 s on 4 vCPUs (AMD EPYC).", "Our DFT code, r²SCAN single point, 2 runs (28 atoms): 11 s (3×3×3 k-mesh) and 37 s (24 k-points, spin-polarised) on 4 vCPUs (AMD EPYC).", "Our DFT code, r²SCAN relaxation, 2 runs (28 atoms): 14 s (96 k-points, 2 steps) and 15 s (24 k-points, 6 steps) on 16 vCPUs (AMD EPYC).", "Our DFT code, r²SCAN single point with band energies (28 atoms, 24 k-points, bands at 35 k-points): 14 s on 16 vCPUs (AMD EPYC).", "Our DFT code, r²SCAN single point with band energies (28 atoms, 24 k-points, bands at 4 k-points): 15 s on 4 vCPUs (AMD EPYC).", "Our DFT code, r²SCAN+SOC single point with band energies (28 atoms, 3×3×3 k-mesh, bands at 10 k-points): 26 s on 16 vCPUs (AMD EPYC).", "Together these used 23 vCPU-minutes."]}}